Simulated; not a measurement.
{"formula": "CeNp3S4", "space_group": "Cmmm", "property": "band gap", "method": {"name": "HSE06, without phonons or spin–orbit coupling", "program": "dft", "known_error": "In our tests HSE06 left no gap in two magnets that are measured to have one of about 1 eV or more."}, "notes": ["The calculation keeps the crystal's symmetry, so it could miss a gap that needs orbitals or charges to order, or atoms to pair.", "The remaining notes are on the crystal's structure and ground state.", "r²SCAN leaves the 4f electron of trivalent Ce at the Fermi level, which can make an insulator a metal. A partly filled 4f shell has several states in r²SCAN, and a calculation can end in one that is up to 0.1 eV per atom above the lowest.", "A partly filled 5f shell has several states in r²SCAN, and a calculation can end in one that is up to 0.1 eV per atom above the lowest, with another gap and another ranking of the magnetic orders. In our tests, r²SCAN's volumes for metals with moments on uranium, plutonium or americium ran from 6% too small to 15% too large.", "The ground state's moments on neptunium are the spins alone, without the orbital moments that spin–orbit coupling brings. The real moments on neptunium, and their order, may be quite different, and in many such metals they vanish.", "DFT can miss strong correlation in the 5f bands of neptunium, so the real states at the Fermi level may be quite different.", "r²SCAN can give a metal moments that are too large, or that the real one lacks, and can choose the wrong order."], "caution": "The crystal's structure or ground state is in some doubt; see the notes after the results.", "structure": {"cell": {"a": 8.01, "b": 11.36, "c": 4.034}, "sites": [["Ce", "2a", 0, 0, 0], ["Np", "2b", 0.5, 0, 0], ["Np", "4f", 0.25, 0.25, 0.5], ["S", "4h", 0.2549, 0, 0.5], ["S", "4i", 0, 0.2526, 0]], "relaxed_in": "r²SCAN", "starting_structure": "a calculated one from the Alexandria database"}, "values": {"band_gap_eV": 0.0}, "ground_state": {"method": "r²SCAN", "program": "dft", "energy_above_hull_meV_per_atom": 2, "band_gap_eV": 0.0, "band_gap_with_spin_orbit_eV": 0.0, "magnetic_order": "antiferromagnetic", "kind_of_order_is_decided_in_this_method": false}, "notes_on_the_results": {"notes": ["The remaining notes are on the crystal's structure and ground state.", "The magnetic order is undecided, since the lowest states are too close to rank with confidence.", "In its magnetic order, a distortion strains the crystal by up to 0.4%, which is averaged out in the structure that is given."]}, "run_times": {"this_property": ["HSE06 single point with band energies (16 atoms, 48 k-points, bands at 7 k-points, spin-polarised): 3.6 h on 16 vCPUs (Intel Xeon).", "HSE06 single point with band energies (16 atoms, 48 k-points, bands at 7 k-points, spin-polarised): 21 min on 32 vCPUs (Intel Xeon).", "PBEsol+U single point, with its SCF unconverged (16 atoms, 2×2×2 k-mesh, spin-polarised): 1.9 min on 4 vCPUs (Intel Xeon).", "PBEsol+U single point, 3 runs (16 atoms, 2×2×2 k-mesh, spin-polarised): 31 s to 6.8 min each on 4 vCPUs (Intel Xeon), summing to 8.1 min.", "PBEsol+U search for the lowest filling of the orbitals (16 atoms, 2×2×2 k-mesh, spin-polarised, light settings): 11 min on 4 vCPUs (Intel Xeon).", "HSE06 single point with band energies, with its SCF unconverged, 4 runs (16 atoms, 48 k-points, bands at 7 k-points, spin-polarised): 7.0 to 13 min each on 32 vCPUs (Intel Xeon), summing to 36 min.", "Together these used 89 vCPU-hours."]}}